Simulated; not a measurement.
{"formula": "Co2NiGa2", "space_group": "Cmcm", "property": "magnetic ground state among collinear orders", "method": {"name": "r²SCAN", "program": "dft", "known_error": "On metals of V to Ni other than oxides and halides in our tests, it told rightly whether a magnet has a net moment or is an antiferromagnet in 82 of 96, made strong magnets' net moments 14% too large on average, and gave moments to 13 of 22 that have no magnetic order. Its competing phases and elements may have used any of our builds. Put on one zero, their energies agreed within 0.13 meV per atom in nine of ten, but about one magnetic run in fifty ended in another state."}, "notes": ["The moments are spins alone, and a site's is that within a sphere whose radius is about 0.4 of its atom's shortest bond.", "A label such as Co1 counts that element's sites, in the structure's order.", "Moments that are too large can reverse the polarisation's sign, as they do in iron.", "r²SCAN puts the magnetic metals Cr, Fe and Co too low in energy beside many of their compounds, so one that has been made can seem unstable, most of all where that element is among its competing phases.", "In our tests r²SCAN made most magnetic metals' net moments too large, a few by over half. A weak moment can be several times too large, and even a large one may not be real."], "caution": "Some of these results are doubtful; see the notes after them.", "values": {"magnetic_order": "ferromagnetic", "kind_of_order_is_decided_in_this_method": true, "net_moment_μB_per_formula_unit": 2.65, "magnetisation_T": 0.53, "site_moments_μB": {"Co1": 0.85, "Co2": 1.87, "Ni": 0.19}, "spin_polarisation_at_fermi_level_percent": -15, "list_of_orders": [{"order": "parallel spins", "energy_meV_per_magnetic_atom": 0}, {"order": "spins opposed in none of the Co2–Co2 pairs at 2.46 Å, none of the Co1–Co1 pairs at 2.87 Å, all of the Co1–Co2 pairs at 3.98 Å and all at 6.24 Å", "energy_meV_per_magnetic_atom": 8.4}, {"order": "spins opposed in none of the Co2–Co2 pairs at 2.46 Å, all of the Co1–Co1 pairs at 2.87 Å, all of the Co1–Co2 pairs at 3.98 Å and none at 6.24 Å", "energy_meV_per_magnetic_atom": 10.9}, {"order": "spins opposed in all of the Co2–Co2 pairs at 2.46 Å, none of the Co1–Co1 pairs at 2.87 Å, none of the Co1–Co2 pairs at 3.98 Å and all at 6.24 Å", "energy_meV_per_magnetic_atom": 157}]}, "structure": {"cell": {"a": 2.938, "b": 20.085, "c": 3.956}, "sites": [["Co", "4c", 0, 0.0518, 0.25], ["Co", "4c", 0, 0.2497, 0.25], ["Ni", "4c", 0, 0.8511, 0.25], ["Ga", "4c", 0, 0.4513, 0.25], ["Ga", "4c", 0, 0.6516, 0.25]], "relaxed_in": "r²SCAN", "starting_structure": "a calculated one from the Alexandria database"}, "ground_state": {"method": "r²SCAN", "program": "dft", "energy_above_hull_meV_per_atom": 54}, "notes_on_the_results": {"notes": ["By their coarse meshes of k-points, the list's energies can be several meV off.", "The polarisation is averaged over about 0.1 eV, and is negative since it favours the minority spin.", "This is the lowest state found from 19 collinear starts. The list's distances and energies, per Co, are from rougher runs with fewer k-points, on the structure relaxed from parallel spins. With the two compared states relaxed and with the full k-points, the best other state (spins opposed in none of the Co2–Co2 pairs at 2.46 Å, all of Co1–Co1 at 2.87 Å, all of Co1–Co2 at 3.98 Å and none at 6.24 Å) lies 8.0 meV per Co higher. The list leaves out further states, from +13.3 up."]}}